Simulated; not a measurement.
{"formula": "Sr2Ta2O7", "space_group": "Cmcm", "property": "surface energy and band edges", "of": {"face": "(1 1 0)", "termination": "SrO, with O at 0.39 Å beneath it as cut"}, "method": {"name": "r²SCAN on a slab, with HSE06 for the band edges that are marked so", "program": "dft", "known_error": "In our tests on ten faces, ionisation energies were on average 0.4 eV off in HSE06 and 0.8 in r²SCAN, and up to 1.1 and 1.7 too low (MgO), and seven faces' affinities 0.3 and 0.4 eV off on average, and up to 0.9 and 1.2; the surface energy is untested."}, "notes": ["The band edges are the crystal's own, and leave out the face's states in the gap.", "The cut breaks 17.8 Sr–O (2.49 to 2.84 Å) and 5.1 Ta–O (1.99 to 2.00 Å) bonds per nm², for the two new faces together.", "The slab is bare and stoichiometric. A learned potential (PET-OMat) chose its cut and starting positions, from which r²SCAN relaxed it, with its middle held. A reconstruction may have been missed.", "The values leave out spin–orbit coupling.", "The remaining notes are on the crystal's structure and ground state.", "In a wide-gap oxide of Ti, V, Nb, Ta, Mo or W, the gap in r²SCAN is typically 0 to 15% below the measured edge of absorption, by our tests."], "caution": "Some of these results are doubtful; see the notes after them.", "structure": {"cell": {"a": 3.958, "b": 27.316, "c": 5.702}, "sites": [["Sr", "4c", 0, 0.2865, 0.25], ["Sr", "4c", 0, 0.5533, 0.25], ["Ta", "4c", 0, 0.1597, 0.25], ["Ta", "4c", 0, 0.945, 0.25], ["O", "4a", 0, 0, 0], ["O", "4c", 0, 0.453, 0.25], ["O", "4c", 0, 0.6493, 0.25], ["O", "8f", 0, 0.0992, 0.008], ["O", "8f", 0, 0.2063, 0.0119]], "relaxed_in": "r²SCAN", "starting_structure": "a calculated one from the Materials Project", "slab": {"atoms": 110, "thickness_A": 19.6, "surface_cell": {"a": 5.7, "b": 13.8, "gamma": 90.0}}}, "values": {"surface_energy_J_per_m2": 1.26, "ionisation_energy_eV": 5.48, "electron_affinity_eV": 2.01, "ionisation_energy_hse06_eV": 6.21, "electron_affinity_hse06_eV": 1.75, "gap_at_face_eV": 2.94, "filled_surface_states_above_valence_top_eV": 0.53, "tensile_surface_stress_averaged_over_directions_N_per_m": 1.5, "outer_atoms_move_out_from_slab_middle_A": {"Sr": -0.17, "O": -0.01}}, "ground_state": {"method": "r²SCAN", "program": "dft", "energy_above_hull_meV_per_atom": 0, "magnetic_order": "none"}, "notes_on_the_results": {"notes": ["The surface stress isn't converged with thickness: a thinner slab gives 1.9 N/m.", "Another cut of this face gives 1.17 J/m²."]}, "run_times": {"this_property": ["The learned potential PET-OMat, first guess at the structure, which DFT may not use (22 atoms): 11 s on 4 vCPUs (AMD EPYC).", "The learned potential PET-OMat, screening and relaxations of candidate slabs, 5 runs: from 9 s (at most 128 atoms) to 10 min (at most 128 atoms, 12 faces) on 16 vCPUs, summing to 25 min.", "r²SCAN relaxation in a fixed cell, 8 runs (cell with vacuum): from 30 s (22 atoms, 15 k-points, 4 steps) to 40 min (198 atoms, 3 k-points, 11 steps) on 16 vCPUs, summing to 99 min.", "r²SCAN single point, 4 runs (22 atoms): from 20 s (48 k-points) to 39 s (24 k-points, cell with vacuum) on 4 vCPUs (AMD EPYC), summing to 1.8 min.", "r²SCAN single point, 11 runs: from 11 s (22 atoms, 52 k-points) to 6.1 min (198 atoms, 4 k-points, cell with vacuum) on 16 vCPUs (AMD EPYC), summing to 20 min.", "r²SCAN single point with band energies, 4 runs (cell with vacuum): from 1.7 min (44 atoms, 24 k-points, bands at 33 k-points) to 25 min (198 atoms, 4 k-points, bands at 13 k-points) on 16 vCPUs (AMD EPYC), summing to 45 min.", "r²SCAN single point with band energies (22 atoms, 36 k-points, bands at 1 k-point): 13 s on 4 vCPUs (AMD EPYC).", "HSE06 single point with band energies (22 atoms, 36 k-points, bands at 4 k-points): 2.1 min on 16 vCPUs (AMD EPYC).", "HSE06 single point, 3 runs (cell with vacuum): from 1.8 min (22 atoms, 12 k-points) to 32 min (66 atoms, 3 k-points) on 16 vCPUs (AMD EPYC), summing to 62 min.", "HSE06 single point (132 atoms, 3 k-points, cell with vacuum): 2.5 h on 32 vCPUs (Intel Xeon).", "Together these used 147 vCPU-hours.", "These runs were for 4 cuts of its faces together."]}}